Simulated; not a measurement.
{"formula": "Na2Se", "space_group": "Fm-3m", "property": "relaxed structure and ground state", "method": {"name": "rev-vdW-DF2", "program": "VASP 6.6.1", "in_general": "The crystal is relaxed with density functional theory in VASP, a plane-wave PAW code, using rev-vdW-DF2, a nonlocal van der Waals functional, with spin. DFT starts from a learned potential's guess (PET-MAD or PET-OMat) where that lies near the starting structure, and from the starting structure too where the guess goes far. A few collinear magnetic orders are tried wherever a moment survives, and the relaxation keeps the starting symmetry unless such an order lowers it. All this is at 0 K, for perfectly ordered crystals, without zero-point energy, spin–orbit coupling or a Hubbard U. VASP gives the energies, forces and stresses, and our own optimiser moves the atoms and the cell, with the stress corrected for the finite cutoff."}, "structure": {"cell": {"a": 6.803}, "sites": [["Na", "8c", 0.25, 0.25, 0.25], ["Se", "4a", 0, 0, 0]], "relaxed_in": "rev-vdW-DF2", "starting_structure": "a measured one from the Crystallography Open Database", "before_relaxation": {"space_group": "Fm-3m", "cell": {"a": 6.809}, "sites": [["Na", "8c", 0.25, 0.25, 0.25], ["Se", "4a", 0, 0, 0]]}}, "values": {"volume_Å3_per_atom": 26.24, "density_g_per_cm3": 2.64, "formation_energy_eV_per_atom": -1.09, "band_gap_eV": 1.98, "least_direct_gap_eV": 1.98, "magnetic_order": "none"}, "measured": ["Measured at an unlisted temperature: a = 6.809 Å (Zintl et al., Zeitschrift für Elektrochemie und angewandte physikalische Chemie 40, 588, 1934; COD 1011378). Cells that old were often given in kX units, and so may be 0.2% too short. The relaxed volume is 0.3% smaller."], "notes_on_the_results": {"notes": ["Relaxed Na₂Se: space group Fm-3m, 3 atoms in the primitive cell, 26.24 Å³ per atom, 2.64 g/cm³", "Neighbours: Na has 4 Se at 2.95 Å [NaSe₄ tetrahedron]. Se has 8 Na at 2.95 Å [SeNa₈ cube]. The shortest Na–Na distance is 3.40 Å.", "Formation energy: −1.090 eV per atom, from bcc Na (space group Im-3m) and trigonal Se (space group P3_121).", "Magnetism: no moments survive from a start with parallel spins.", "Band gap (rev-vdW-DF2): 1.98 eV, direct, at Γ."]}, "run_times": {"this_calculation": ["VASP, rev-vdW-DF2 single point, 2 runs (3 atoms): 9 s (4×4×4 k-mesh, spin-polarised, light settings) and 13 s (6×6×6 k-mesh) on 16 vCPUs (Intel Xeon).", "The learned potential PET-OMat, finite-difference Hessian to precondition DFT's relaxation (3 atoms): 7 s on 4 vCPUs (AMD EPYC).", "VASP, rev-vdW-DF2 relaxation (3 atoms, 4×4×4 k-mesh, 3 steps): 20 s on 16 vCPUs (Intel Xeon).", "VASP, rev-vdW-DF2 single point with band energies (3 atoms, 5×5×5 k-mesh, bands at 56 k-points): 16 s on 16 vCPUs (Intel Xeon).", "Together these used 16 vCPU-minutes."]}}